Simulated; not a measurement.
{"formula": "Pd2AuAl2", "space_group": "Cmc2_1", "property": "plasma frequency and Fermi velocity", "method": {"name": "r²SCAN", "program": "The DFT code and BoltzTraP2 26.3.1", "known_error": "In our tests on 28 metals, its plasma frequencies missed the measured ones by 13% in the median and were mostly too high, most of all in the magnets Fe and FeSn, at 1.7 and 2.6 times the measured."}, "notes": ["BoltzTraP2 interpolated the bands from 1546 irreducible k-points. The sums over the Fermi surface are at 300 K, without spin–orbit coupling. The plasma frequency is Drude's, unscreened. All electrons are taken to have one mean free path λ, which isn't calculated. Correlations that make electrons heavier are left out."], "values": {"plasma_frequency_eV": 5.58, "rms_fermi_velocity_1e5_m_per_s": 7.6, "resistivity_times_mean_free_path_1e-16_ohm_m2": 12.7, "lowest_plasma_frequency_eV": 4.74, "highest_plasma_frequency_eV": 6.26, "resistivity_times_mean_free_path_along_best_axis_1e-16_ohm_m2": 10.6, "resistivity_times_mean_free_path_along_worst_axis_1e-16_ohm_m2": 16.5}, "structure": {"cell": {"a": 4.117, "b": 13.746, "c": 5.416}, "sites": [["Pd", "4a", 0, 0.026, 0], ["Pd", "4a", 0, 0.1741, 0.3923], ["Au", "4a", 0, 0.3746, 0.2332], ["Al", "4a", 0, 0.2113, 0.9342], ["Al", "4a", 0, 0.4298, 0.7516]], "relaxed_in": "r²SCAN", "starting_structure": "a calculated one from the Alexandria database"}, "ground_state": {"method": "r²SCAN", "program": "dft", "energy_above_hull_meV_per_atom": 81, "magnetic_order": "none"}, "notes_on_the_results": {"notes": ["The plasma frequency is 6.26 eV along a, 5.63 along c and 4.74 along b, with a root mean square of 5.58. On their own k-mesh, these sums have 0.32 states per eV and atom at the Fermi level.", "The resistivity times λ is 10.6 × 10⁻¹⁶ Ω m² along a, 12.1 along c and 16.5 along b, with a harmonic mean of 12.7."]}, "run_times": {"this_property": ["r²SCAN single point with band energies, 8 runs (10 atoms, 320 k-points): from 16 s (bands at 99 k-points) to 57 s (bands at 773 k-points) on 16 vCPUs (Intel Xeon), summing to 4.8 min.", "BoltzTraP2, band interpolation and Boltzmann transport, 4 runs (10 atoms, 6 bands): from 9 s (235 irreducible k-points) to 15 s (1,546 irreducible k-points) on 4 vCPUs (AMD EPYC), summing to 43 s.", "Together these used 79 vCPU-minutes."]}}